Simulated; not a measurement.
{"property": "capture of carriers at a defect's level", "host": "α-Al₂O₃", "formula": "Al2O3", "space_group": "R-3c", "defect": "an interstitial Al", "symbol": "Al_i", "level": "(-1/-2)", "method": "Every value is calculated by DFT, and not measured, in our plane-wave PAW DFT code. Each is under its method's name: the screened hybrid HSE06; DD-r²SCAN, which is r²SCAN with a share of 1/ε∞ = 0.322 of unscreened exact exchange; the middle-range hybrid HISS; or plain r²SCAN, whose gap is too narrow. The cell has 190 sites, on r²SCAN's lattice, with one mean-value k-point and smooth cutoffs centred on 510 eV (HSE06 and HISS) and 540 eV (DD-r²SCAN and r²SCAN). Each charge's start came from a search of many sites, shapes and spins in r²SCAN and HSE06. HSE06 relaxed those starts. To find two states that a downhill path joins, one charge's structure is then given the other charge and relaxed. Each method relaxed both states at those spins, and followed each along the line through the minima, with closed shells kept unpolarised. Lower electronic states were searched for at both minima's structures, and not at the other points. The points take a looser SCF tolerance than the default, which moved a test's energy by under 0.2 meV. Where the carrier leaves its orbital on the defect, the difference of the two curves is extended as a straight line. Levels have Kumagai and Oba's correction (Phys. Rev. B 89, 195205), and count from that method's own band edges. The ions beyond the cell are added, as a second vibration that a point charge displaces, to the relaxation energies, Huang–Rhys factors, light, barriers and cross-sections. Cross-sections follow Alkauskas, Yan and Van de Walle (Phys. Rev. B 90, 075202), on each method's anharmonic curves. All take HSE06's electron–phonon coupling with the bands within 26 meV of the edge, uncorrected for the cell's charge, and a point charge's Sommerfeld factor at HSE06's harmonic mean mass. That analysis is by our own code. There is no spin–orbit coupling, dispersion term, vibrational entropy or narrowing of the gap by vibrations.", "lab_check": {"result": "This kind missed most of the marks that were set before it was compared with measurements. Only its levels passed. The figures are HSE06's, mostly for Si, Ge and GaN, and no gate oxide or silicon nitride was checked.", "levels": "Passed in HSE06 and DD-r²SCAN, and missed in the other two. 55 of 57 were found, and missed by 0.13 eV on average (10% of the gap), and by up to 0.67. DD-r²SCAN's missed by 0.13, HISS's by 0.18 and r²SCAN's by 0.28. Differences within a host missed by 0.14 eV, which is 90% of their mean size, though those over 0.2 eV had the right sign in 93% of pairs. The only three in oxides (Ga₂O₃ and ZnO) were all about 0.4 eV too shallow (34 to 71% of their depth). HSE06's gaps of GaN and AlN are 8% too narrow, and the other hybrids' 5 to 16% too wide. Oxides' gaps may be further off.", "relaxation_energies": "Missed. 20 were too large by 0.17 eV on average (53% of the measured mean), as an offset and not a factor, and the other hybrids' were larger still. In GaN about 0.07 eV of that comes from how the measured ones are defined. Changes within a host were good to 28%, and those over 0.1 eV had the right sign in 96% of pairs. Ten phonon energies were 37% too low, largely as they leave out the ions beyond the cell.", "light": "Missed. All 16 energies were too low, by 0.45 eV on average (17%; DD-r²SCAN's missed by 12% and HISS's by 11%) and by up to 1.3 in ZnO, though changes over 0.2 eV within a host all had the right sign. Ten widths in GaN were within 11% on average, but their order was unreliable.", "cross_sections": "Missed badly. 30 of 44 got a value. The 16 that release under three times their relaxation energy were off by a median factor of 10, and by up to 10⁵. The other 14 were off by a median factor of about 6,000, and by up to 10¹⁰ or more, nearly all too low, as were all 7 at attractive centres.", "barriers": "Missed. The cross-sections' own had a value for only 11, which missed by 0.02 eV on average, or as much as their size. Of the 16 classical barriers on the curves, 8 were under 0.1 eV, and the rest were 0.12 to 2.3 eV. So a high barrier or a small cross-section here doesn't show that the real capture is slow."}, "known_error": "A random sample, of 69 levels of 25 defects, was repeated in HSE06 in a cell about twice as large, at one k-point. In gaps over 2 eV the levels moved by 0.3% of the gap on average, the relaxation energies by 1.5% of their mean and the barriers by 5% of theirs. In narrower gaps those were 1.3%, 7% and 27%, the last mostly in a few cases. Cross-sections typically moved under twofold, but at worst by over 10⁵ (in Ge). By the later, fuller set of those repeats, about one in nine distances between the minima, and one in seven Huang–Rhys factors, moved by 10% or more. Searching 26 crossings in all coordinates changed their barriers by about 20% of their mean, and lowered 5 by over 0.1 eV. In a small cell, VASP's HSE06 repeated 172 sums of the two relaxation energies to 0.3% of their mean in the wider gaps, and to 0.5% in the narrower. In one more it ended in another electronic state, and was 55% higher. A barrier that rests on an extended curve is rough. Searching 47 defects again, with three times the random moves, found a state that was over 0.1 eV lower at 5 of their 154 stable charges (3%), all in oxides.", "definitions": "Q is the mass-weighted distance along the straight line from the higher charge's minimum (x = 0) to the lower's (x = 1). A charge's relaxation energy is its energy at the other's structure above its own minimum. Its phonon energy is from the cell's curvature along Q about that minimum, and its Huang–Rhys factor counts the phonons in its relaxation. A barrier on the curves is the least classical energy at which the two states meet, with the carrier at its band's edge. Tunnelling or a crossing off the line can make a real activation energy far lower, and a repulsive centre's field adds to it. Marcus's is (released − λ)²/4λ, for the mean relaxation energy λ, where the two are within twofold. A capture is inverted if it releases more than the final charge's relaxation energy. Light's energies are vertical ones, between the level and that band's edge. They're given where they lie in the gap and both charges keep the carrier on the defect, and don't show that it glows. A width is at half height, for a Gaussian. It takes one vibration along the line for all those in the cell, and so is narrower than they would give wherever soft and stiff ones both take part. A cross-section is for direct capture by many phonons alone, into one final structure, and is the coefficient over √(3kT/m), with the density-of-states mass. It leaves out capture through excited or hydrogen-like states, other vibrations, Auger capture and light, so a real one can be far larger. The carrier is taken to be in its band, though many oxides trap holes by themselves. A host's atom between the sites, with an empty site beside it, has sometimes just swung aside by about 1 Å, with its bonds whole. A small v is a vacancy.", "notes_with_values_in_HSE06_unless_they_name_another_method": ["Some of these results are doubtful; see the notes after them."], "band_gap_eV": {"HSE06": 8.11, "DD-r²SCAN": 10.15, "HISS": 9.45, "r²SCAN": 7.15}, "level_above_valence_band_eV": {"HSE06": 7.44, "DD-r²SCAN": 8.49, "HISS": 8.15, "r²SCAN": 6.58}, "distance_between_the_minima_u½Å": {"HSE06": 2.92, "DD-r²SCAN": 2.99, "HISS": 2.99, "r²SCAN": 2.87}, "longest_move_of_an_atom_Å": {"HSE06": 0.26, "DD-r²SCAN": 0.32, "HISS": 0.32, "r²SCAN": 0.25}, "part_of_each_relaxation_energy_from_ions_beyond_the_cell_eV": 0.39, "states": [{"charge": -1, "net_spin_μB": 0, "structure_in_HSE06": "One Al lies between the sites, with 3 O at 1.74 Å and 1 Al at 2.24 Å. One Al lies between the sites, with 3 O at 1.84 Å and 1 Al at 2.24 Å. One Al lies between the sites, with 3 O at 1.81 Å and 1 Al at 2.33 Å. A 6-fold site of Al is empty, 1.16 Å from the Al, 1.07 Å from the Al and 4.09 Å from the Al. A 6-fold site of Al is empty, 1.49 Å from the Al, 3.72 Å from the Al and 1.44 Å from the Al. The two empty sites are 2.65 Å apart.", "relaxation_energy_eV": {"HSE06": 1.78, "DD-r²SCAN": 2.06, "HISS": 2.13, "r²SCAN": 1.62}, "phonon_energy_meV": {"HSE06": 41, "DD-r²SCAN": 42, "HISS": 43, "r²SCAN": 40}, "Huang_Rhys_factor": {"HSE06": 38.0, "DD-r²SCAN": 43.0, "HISS": 44.0, "r²SCAN": 34.0}}, {"charge": -2, "net_spin_μB": 1, "structure_in_HSE06": "One Al lies between the sites, with 3 O at 1.80 Å and 1 Al at 2.25 Å. One Al lies between the sites, with 3 O at 1.89 Å and 2 Al at 2.41 to 2.43 Å. A 6-fold site of Al is empty, 1.25 Å from the Al and 1.18 Å from the Al. Those two atoms are 2.43 Å apart. Of the host's other atoms, these have drawn apart: O–Al from 1.97 to 2.93 Å, Al–O from 1.97 to 2.93 Å and Al–O from 1.97 to 2.93 Å.", "relaxation_is_a_rough_one_from_an_extended_curve_in": "HSE06, DD-r²SCAN, HISS and r²SCAN", "relaxation_energy_eV": {"HSE06": 2.52, "DD-r²SCAN": 2.74, "HISS": 2.76, "r²SCAN": 2.42}, "phonon_energy_meV": {"HSE06": 51, "DD-r²SCAN": 52, "HISS": 52, "r²SCAN": 52}, "Huang_Rhys_factor": {"HSE06": 45.0, "DD-r²SCAN": 49.0, "HISS": 49.0, "r²SCAN": 42.0}}], "electron_capture": {"reaction": "Al_i(-1) + e⁻ → Al_i(-2)", "centre": "repulsive", "energy_released_eV": {"HSE06": 0.68, "DD-r²SCAN": 1.66, "HISS": 1.3, "r²SCAN": 0.57}, "barrier_rests_on_an_extended_curve_in": "HSE06, DD-r²SCAN and r²SCAN", "Marcus's_barrier_eV": {"HSE06": 0.25, "DD-r²SCAN": 0.06, "HISS": 0.14, "r²SCAN": 0.26}, "absorbed_light_that_frees_the_carrier_eV": {"HSE06": 2.46, "DD-r²SCAN": 3.71, "HISS": 3.43, "r²SCAN": 2.19}, "doubts_on_the_cross_section": "The coupling along the line is very weak, as it is where symmetry forbids it, so other vibrations, or a band just past the edge, may carry the capture.", "direct_multiphonon_cross_section_at_300_K_cm²": {"HSE06": 3.2e-24, "DD-r²SCAN": 9.6e-21, "HISS": 4.6e-22, "r²SCAN": 1.4e-24}, "its_range_among_the_hybrids_in_decades": 3.5, "in_HSE06": {"coupling_eV_per_u½Å": 0.0022, "coupling_taken_at": "Al_i(-2)", "Sommerfeld_factor_at_300_K": 0.011, "coefficient_at_300_K_cm³_per_s": 6.1e-17, "cross_section_cm²": {"150 K": "under 1e-24", "450 K": 9.3e-23}, "its_activation_energy_near_300_K_eV": 0.23}}, "hole_capture": {"reaction": "Al_i(-2) + h⁺ → Al_i(-1)", "centre": "attractive", "energy_released_eV": {"HSE06": 7.44, "DD-r²SCAN": 8.49, "HISS": 8.15, "r²SCAN": 6.58}, "barrier_on_the_curves_eV": {"HSE06": "not found, as the level stops moving", "DD-r²SCAN": "not found, as the level stops moving", "HISS": "not found, as the level stops moving", "r²SCAN": "not found, as the level stops moving"}, "Marcus's_barrier_eV": {"HSE06": "over 2.5", "DD-r²SCAN": "over 2.5", "HISS": "over 2.5", "r²SCAN": "over 2.5"}, "emitted_light_eV": {"HSE06": 5.65, "DD-r²SCAN": 6.44, "HISS": 6.02, "r²SCAN": 4.96}, "its_width_at_0_K_eV": {"HSE06": 0.6, "DD-r²SCAN": 0.64, "HISS": 0.66, "r²SCAN": 0.57}, "no_cross_section": "The curves give none."}, "agreement_between_methods": {"the_level_lies": {"in the gap's upper half": "HSE06, DD-r²SCAN, HISS and r²SCAN"}, "the_electron's_capture_is": {"not inverted": "HSE06, DD-r²SCAN, HISS and r²SCAN"}, "the_hole's_capture_is": {"inverted": "HSE06, DD-r²SCAN, HISS and r²SCAN"}, "range_of_λ_among_the_hybrids_as_percent_of_its_mean": 13}, "atoms_in_HSE06": {"orbital_that_takes_the_carrier": "By Löwdin's projections at x = 0.5 and one k-point, which can make like atoms differ, it has 34% on Al3 (mostly p) and 29% on Al1 (mostly p), and 1% on the half of the atoms that is furthest from the defect.", "bonds_and_near_distances_that_change_most_Å_from_-1_to_-2": ["Al1–Al3 2.93 → 2.42", "Al4–O13 2.010 → 2.141", "Al4–O15 2.010 → 2.142", "O14–Al4 2.010 → 2.141", "O12–Al4 2.110 → 2.001", "Al4–O11 2.110 → 2.001", "Al4–O10 2.110 → 2.001"], "columns": "atom | place at x = 0, in Å from the defect's middle | move to x = 1, in Å | moments at x = 0 and 1, in μB | Bader charges likewise", "nearest_atoms": ["Al1 | 0.00 0.00 -0.20 | 0.00 0.00 0.24 | 0.00 0.27 | 2.36 2.31", "Al2 | 0.00 0.00 -2.44 | 0.00 0.00 0.23 | 0.00 0.01 | 2.40 2.31", "Al3 | 0.00 0.00 2.73 | 0.00 0.00 -0.26 | 0.00 0.28 | 2.27 2.10", "O1 | -1.70 0.09 0.17 | -0.10 -0.04 -0.06 | 0.00 0.05 | -1.74 -1.75", "O2 | 0.93 1.43 0.17 | 0.02 0.11 -0.06 | 0.00 0.05 | -1.74 -1.75", "O3 | 0.77 -1.52 0.17 | 0.08 -0.07 -0.06 | 0.00 0.05 | -1.74 -1.75", "O4 | -0.77 1.56 2.22 | -0.06 0.12 0.00 | 0.00 0.05 | -1.75 -1.77", "O5 | 1.74 -0.12 2.22 | 0.14 -0.01 0.00 | 0.00 0.05 | -1.75 -1.77", "O6 | -0.97 -1.45 2.22 | -0.08 -0.11 0.00 | 0.00 0.05 | -1.75 -1.77", "O7 | -0.81 -1.65 -2.40 | 0.02 0.03 -0.01 | 0.00 0.00 | -1.76 -1.76", "O8 | -1.02 1.53 -2.40 | 0.02 -0.03 -0.01 | 0.00 0.00 | -1.76 -1.76", "O9 | 1.83 0.12 -2.40 | -0.04 0.00 -0.01 | 0.00 0.00 | -1.76 -1.76", "Al4 | 0.00 0.00 5.05 | 0.00 0.00 -0.18 | 0.00 0.01 | 2.38 2.40", "O10 | -2.00 0.11 4.39 | 0.06 0.00 0.02 | 0.00 0.00 | -1.75 -1.76", "O11 | 0.90 -1.79 4.39 | -0.03 0.05 0.02 | 0.00 0.00 | -1.75 -1.76", "O12 | 1.10 1.68 4.39 | -0.03 -0.05 0.02 | 0.00 0.00 | -1.75 -1.76", "O13 | -0.73 -1.27 6.43 | -0.01 -0.01 0.00 | 0.00 0.00 | -1.73 -1.73", "O14 | -0.73 1.27 6.43 | 0.00 0.01 0.00 | 0.00 0.00 | -1.73 -1.73", "O15 | 1.46 0.00 6.43 | 0.01 0.00 0.00 | 0.00 0.00 | -1.73 -1.73"], "Bader_electrons_on_no_atom_in_the_whole_cell": [2.09, 2.54]}, "curves_in_HSE06": {"columns": "x | Q in u½Å | the cell's energy in eV above its own minimum, of Al_i(-1) | of Al_i(-2). Brackets mark a point that the curve leaves out, as one charge's electrons are changing their state there or before it, and a dash one that wasn't obtained.", "points": ["-1.24 | -3.63 | 2.609 | (4.081)", "-0.91 | -2.67 | 1.404 | (2.895)", "-0.60 | -1.75 | 0.600 | (2.108)", "-0.29 | -0.85 | 0.141 | (1.662)", "0.00 | 0.00 | 0.000 | (1.512)", "0.25 | 0.73 | 0.104 | (1.225)", "0.50 | 1.46 | 0.410 | 0.611", "0.75 | 2.19 | 0.867 | 0.162", "1.00 | 2.92 | 1.389 | 0.000", "1.24 | 3.61 | 1.938 | 0.156", "1.46 | 4.27 | 2.578 | 0.604", "1.70 | 4.97 | 3.505 | 1.380", "1.97 | 5.75 | (5.057) | 2.687"]}, "host_crystal": {"primitive_cell_Å": ["-4.7596 0.0000 0.0000", "2.3798 -4.1219 0.0000", "-2.3798 1.3740 4.3321"], "supercell_matrix": [[-2, -3, -1], [0, 2, -1], [3, 0, -1]], "nearest_image_Å": 12.7, "means_over_directions_in_r²SCAN": {"optical_permittivity": 3.1, "static_permittivity": 10.1, "mean_longitudinal_optical_phonon_meV": 108}, "masses_of_one_band_and_valley_in_HSE06": {"electron": {"density_of_states": 0.38, "harmonic_mean": 0.38}, "hole": {"density_of_states": 2.1, "harmonic_mean": 0.9}}}, "notes_on_the_results": {"notes_with_values_in_HSE06_unless_they_name_another_method": ["This Al_i(-1) lies 0.30 eV above the lowest that was found at that charge, and so is metastable. The level between the two charges' lowest states is at 7.73 eV from the valence band's edge.", "At the other charge's structure Al_i(-1) has a lower electronic state than the one whose values are given: by 0.26 eV in HSE06 (net spin 0 μB), 0.62 eV in DD-r²SCAN (net spin 0 μB), 0.51 eV in HISS (net spin 0 μB) and 0.38 eV in r²SCAN (net spin 0 μB).", "In HSE06, DD-r²SCAN, HISS and r²SCAN the level stops moving along the line before it reaches the valence band. An excited state, which an extended curve may follow, or other motions could still take it there, so this doesn't show that holes are captured slowly."]}, "run_times": ["HSE06 relaxation and search for lower electronic states in our DFT code, 4 runs (191 atoms): 18 to 25 s each on one H100.", "HSE06 in our DFT code: both charges' relaxations, the points of both curves, and the searches for lower electronic states (191 atoms): 200 s on one H100.", "HSE06 relaxation of the perfect supercell, and band edges in the primitive cell, in our DFT code (190 atoms): 22 s on one H200.", "HSE06 electron–phonon couplings with the band edges in our DFT code (191 atoms): 74 s on one H100.", "DD-r²SCAN in our DFT code: both charges' relaxations, the points of both curves, and the searches for lower electronic states (191 atoms): 229 s on one H100.", "DD-r²SCAN relaxation of the perfect supercell, and band edges in the primitive cell, in our DFT code (190 atoms): 14 s on one H200.", "HISS in our DFT code: both charges' relaxations, the points of both curves, and the searches for lower electronic states (191 atoms): 230 s on one H100.", "HISS relaxation of the perfect supercell, and band edges in the primitive cell, in our DFT code (190 atoms): 28 s on one H200.", "r²SCAN in our DFT code: both charges' relaxations, the points of both curves, and the searches for lower electronic states (191 atoms): 1,116 s on 32 vCPUs (AMD EPYC 9755).", "r²SCAN relaxation of the perfect supercell, and band edges in the primitive cell, in our DFT code (190 atoms): 12 s on 32 vCPUs (AMD EPYC)."]}